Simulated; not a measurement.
{"formula": "Eu2Zn(BO3)2", "space_group": "C2/m", "property": "Bader charges", "method": {"name": "r²SCAN, with Bader's analysis of the density", "program": "our DFT code", "known_error": "In our tests on over 100 crystals, our DFT code's and VASP's mean charges of an element differed by 0.01 e in the median, and by about 0.3 e at most, in perchlorates, where our DFT code's match a calculation with all the electrons."}, "notes": ["A Bader charge is not an oxidation state: in a salt it's usually smaller, and in an alloy it also counts how the atoms share the space.", "Our own script averages the atoms' charges, and gives any maximum of the density on a bond between two like atoms of a non-metal or metalloid to those atoms.", "The remaining notes are on the crystal's structure and ground state.", "r²SCAN can make the volume of a compound of divalent Eu 5% too small.", "r²SCAN puts europium's filled 4f states too high, so the real gap may be much wider than r²SCAN's.", "r²SCAN can choose the wrong magnetic order, or give one to a crystal that really has none."], "caution": "The crystal's structure or ground state is in some doubt; see the notes after the results.", "values": {"mean_charges_e": {"Eu": 1.61, "Zn": 1.41, "B": 2.39, "O": -1.57}, "mean_basin_volumes_Å3": {"Eu": 17.1, "Zn": 8.8, "B": 1.6, "O": 13.2}}, "structure": {"cell": {"a": 9.147, "b": 5.111, "c": 6.065, "beta": 118.06}, "sites": [["Eu", "4i", 0.2064, 0, 0.6834], ["Zn", "2a", 0, 0, 0], ["B", "4i", 0.4433, 0, 0.2348], ["O", "4i", 0.2772, 0, 0.1607], ["O", "8j", 0.0308, 0.2675, 0.2734]], "relaxed_in": "r²SCAN", "starting_structure": "a calculated one from the Open Quantum Materials Database"}, "ground_state": {"method": "r²SCAN", "program": "our DFT code", "energy_above_hull_meV_per_atom": 73, "magnetic_order": "ferromagnetic"}, "notes_on_the_results": {"notes": ["The remaining notes are on the crystal's structure and ground state.", "Going by its formulas, the lowest mixture of competing phases holds more trivalent Eu than the crystal does. r²SCAN binds that ion too weakly, and so puts the crystal too low against that mixture."]}, "run_times": {"this_property": ["Our DFT code, r²SCAN single point with Bader charges (11 atoms, 360 k-points, spin-polarised): 37 s on 16 vCPUs (Intel Xeon)."]}}